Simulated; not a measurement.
{"formula": "WMoSe4", "space_group": "Cmm2", "property": "point defect", "of": {"defect": "Se vacancy", "site": ["Se", "4e", 0, 0.1247, 0.3323]}, "method": {"name": "r²SCAN+rVV10 supercell at one k-point, searched from several starting structures in PBEsol, corrected for its size, and set against HSE06's band edges", "program": "VASP 6.6.1, with our DFT code for the band edges and the permittivity, and pydefect 0.10.1 for the correction", "known_error": "Seven anion vacancies' levels were 0.6 eV from measured ones on average; formation energies were 0.5 eV off for Schottky and Frenkel pairs, nearly all in halides, and a like calculation of neutral oxygen vacancies was 0.8 eV off."}, "notes": ["Charges from +2 to −4 were calculated, in a supercell of 48 atoms whose images lie 10.1 Å apart. There, at one mean-value k-point, away from Γ, VASP relaxed 15 defect structures with PBEsol, and then, with r²SCAN+rVV10, the best at each charge that the defect held. A relaxation stops, often at its first step in the second functional, once it is predicted to gain under 4 meV more in the first or 8 meV in the second, and that gain is counted. One that runs out of steps may have up to 50 meV left. The size correction (after Kumagai and Oba) uses a static permittivity of 6.2 to 15.4 by axis. Of two sites it is on the one that is lowest at a charge of +2, by 0.04 eV in PBEsol. Its other charges were started only there, and on another site its levels may differ."], "caution": "Some of these results are doubtful; see the notes after them.", "values": {"host_band_gap_eV": 1.5, "stable_charges": [0, -1], "transition_levels": [{"charges": "0/-1", "above_valence_band_eV": 0.93, "below_conduction_band_eV": 0.57}], "formation_energy_with_fermi_level_at_valence_band_top_eV": {"0": 1.97, "-1": 2.9, "-2": 4.5, "-3": 6.67}, "formation_energy_with_fermi_level_in_mid_gap_eV": 1.97, "growth_for_these_energies": {"favours_the_defect": "most", "chemical_potentials_from_elements_at_0_K_eV": {"Se": -0.93}, "in_equilibrium_with": ["the phases into which the crystal would decompose, in its place", "elemental W", "solid MoSe₂ from the Materials Project"]}, "opposite_growth": {"chemical_potentials_from_elements_at_0_K_eV": {"Se": 0.0}, "in_equilibrium_with": ["the phases into which the crystal would decompose, in its place", "elemental Se"], "adds_to_formation_energy_eV": 0.93}, "unpaired_electrons": {"0": 0, "-1": 1}, "capture_of_a_carrier": {"charge_before": -1, "captures": "hole", "zero_phonon_line_eV": 0.93, "relaxation_energy_eV": 0.09, "mean_phonon_energy_meV": 21, "huang_rhys_factor": 4.4, "classical_barrier_to_nonradiative_capture_eV": 1.94, "emission_peak_if_radiative_eV": 0.84, "emission_width_at_300_K_eV": 0.17}}, "structure": {"cell": {"a": 3.311, "b": 13.329, "c": 5.713}, "sites": [["W", "2a", 0, 0, 0], ["Mo", "2b", 0, 0.5, 0.4978], ["Se", "4e", 0, 0.1247, 0.3323], ["Se", "4e", 0, 0.3756, 0.8327]], "relaxed_in": "r²SCAN+rVV10", "starting_structure": "a calculated one from the Open Quantum Materials Database"}, "ground_state": {"method": "r²SCAN+rVV10", "program": "our DFT code", "energy_above_hull_meV_per_atom": 6, "magnetic_order": "none"}, "notes_on_the_results": {"notes": ["Aligned by the mean electrostatic potential, HSE06's valence-band top lies 0.20 eV below r²SCAN+rVV10's, and its conduction-band bottom 0.21 eV above r²SCAN+rVV10's, whose gap is 1.08 eV with the supercell's settings. These values leave out spin–orbit coupling, which narrows the ground state's gap by 0.04 eV. Unless it is said below, a deep level stays put while those edges move, so its depth changes by that edge's shift.", "At a charge of 0, its nearest W (at first 2.52 Å away) moves by under 0.05 Å on average, and its 2 nearest Mo (at first 2.53 Å away) move about 0.05 Å inwards. At a charge of −1, with one unpaired electron and 73% of the atoms' spin on two Mo, its nearest W (at first 2.52 Å away) moves about 0.05 Å inwards, and its 2 nearest Mo (at first 2.53 Å away) move about 0.05 Å outwards.", "These energies put the crystal 6 meV per atom above its competing phases of other formulas, which is within the functional's error, so it is taken as level with them, which narrows the chemical potentials' range or fixes them.", "At a charge of −1 the defect can capture a hole from the valence-band top, which frees 0.93 eV. The atoms then move, by 1.7 amu^½ Å in mass-weighted distance, and give 0.09 eV to phonons, so the emission peaks at 0.84 eV. By the forces that set off that motion, the phonons' mean energy is 21 meV, and so the Huang–Rhys factor is 4.4. That makes the band 0.10 eV wide at half its height in the cold, and 0.17 eV at 300 K. The two states' parabolas cross 1.9 eV up, which is the classical barrier to capture without light. Any error in HSE06's gap passes into these energies. Stiff modes rule the phonons' mean energy, so the Huang–Rhys factor is a lower bound. In our tests in GaN, this method's emission peaks were 0.15 to 0.9 eV too low.", "With the Fermi level at the valence-band top, the formation energy is 9.08 eV at a charge of −4. By these runs that charge is never stable, and in a larger cell the defect may not keep it.", "At a charge of −3, where it isn't stable, the last carriers may be the band's own, which only so small a cell holds near the defect. The size correction reaches 1.7 eV, so the energy at a charge of −3 is less sure.", "The remaining notes are on the crystal's structure and ground state.", "Another structure of this formula, one from the Materials Project in space group P-6m2, lies 5 meV per atom below the crystal.", "At its size, the gap in r²SCAN+rVV10 is typically 20 to 40% too narrow, by our tests, and can be under half the real one."]}, "run_times": {"this_property": ["Our DFT code, r²SCAN single point, 2 runs (6 atoms): 8 s (80 k-points) and 12 s (360 k-points) on 4 vCPUs (AMD EPYC).", "Our DFT code, r²SCAN single point with band energies, 4 runs (6 atoms): from 9 s (80 k-points, bands at 10 k-points) to 15 s (80 k-points, bands at 100 k-points) on 4 vCPUs (AMD EPYC), summing to 47 s.", "Our DFT code, HSE06 single point with band energies (6 atoms, 144 k-points, bands at 4 k-points): 81 s on 16 vCPUs (AMD EPYC).", "Our DFT code, r²SCAN DFPT Γ-point phonons, permittivity and Born charges with their ground state (6 atoms, 144 k-points, further k-points of its own for the field's response): 37 s on 16 vCPUs (AMD EPYC).", "pydefect, finite-size charge corrections, 18 runs: 2 to 4 s each on 4 vCPUs, summing to 45 s.", "Its runs, timed or not, include those on the perfect crystal, and any on an element, but not those behind its hull of competing phases."]}}